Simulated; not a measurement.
{"formula": "PbAl2Sb2O7", "space_group": "R32", "property": "electric field gradients and quadrupole couplings", "method": {"name": "r²SCAN", "program": "dft", "known_error": "In our tests on 74 crystals, 83 quadrupole couplings of various elements lay typically 10% from the measured ones, and within 25% four times in five, though small ones can be far off."}, "notes": ["The gradients are for atoms at rest. Vzz is the tensor's principal value of largest size. A coupling is the size of eQVzz/h, for the isotope's tabulated quadrupole moment Q (Stone, IAEA, INDC(NDS)-0833, 2021). A site's number counts its element's sites in the structure's order.", "Spin–orbit coupling is left out, which can move the gradients at and beside Pb and Sb. In our tests it moved some heavy elements' by next to nothing, and Bi's in Bi₂Se₃ by over half.", "We haven't compared a gradient at Pb with measurement, so the known error doesn't cover it.", "The remaining notes are on the crystal's structure and ground state.", "The gap in r²SCAN is typically 20 to 30% too narrow, by our tests.", "With spin–orbit coupling a gap in r²SCAN is usually too narrow, so it needn't be nearer the real one than the gap without."], "values": {"sites": {"Pb": {"Vzz_1e21_V_per_m2": -5.89, "asymmetry": 0.0}, "Al": {"Vzz_1e21_V_per_m2": -0.48, "asymmetry": 0.0, "isotope": "27Al", "quadrupole_coupling_size_MHz": 1.7, "highest_NQR_line_MHz": 0.511}, "Sb": {"Vzz_1e21_V_per_m2": -33.8, "asymmetry": 0.0, "Vzz_axis": "along c", "isotope": "121Sb", "quadrupole_coupling_size_MHz": 443, "highest_NQR_line_MHz": 133}, "O1": {"Vzz_1e21_V_per_m2": 3.29, "asymmetry": 0.0, "isotope": "17O", "quadrupole_coupling_size_MHz": 2.04, "highest_NQR_line_MHz": 0.611}, "O2": {"Vzz_1e21_V_per_m2": 7.03, "asymmetry": 0.74, "isotope": "17O", "quadrupole_coupling_size_MHz": 4.35, "highest_NQR_line_MHz": 1.2}}}, "structure": {"cell": {"a": 5.39, "c": 23.319}, "sites": [["Pb", "3a", 0, 0, 0], ["Al", "6c", 0, 0, 0.4262], ["Sb", "6c", 0, 0, 0.2213], ["O", "3b", 0, 0, 0.5], ["O", "18f", -0.0004, 0.6092, 0.0674]], "relaxed_in": "r²SCAN", "starting_structure": "a calculated one, made by putting other elements into a structure from the Materials Project or the Crystallography Open Database and relaxing it with the learned potential PET-OMat"}, "ground_state": {"method": "r²SCAN", "program": "dft", "energy_above_hull_meV_per_atom": 48, "magnetic_order": "none"}, "notes_on_the_results": {"notes": ["By Löwdin's projections, Sb's p orbital along the axis of Vzz holds 0.89 electrons, and the two across it 0.53 each on average. These counts move charge from anions to cations, so they compare only between sites with like neighbours, and to about 0.03 electron. In our tests such counts followed large changes of a gradient, but not always those of about 10%."]}, "run_times": {"this_property": ["r²SCAN single point with electric field gradients (12 atoms, 196 k-points): 21 s on 4 vCPUs (Intel Xeon).", "r²SCAN single point (12 atoms, 196 k-points): 15 s on 4 vCPUs (Intel Xeon).", "Together these used 2.4 vCPU-minutes."]}}